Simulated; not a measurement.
{"formula": "Sc3ZrZn4", "space_group": "P4/mmm", "property": "relaxed structure and formation energy", "method": {"name": "r²SCAN", "program": "dft", "known_error": "On alloys and other crystals with few anions or none in our tests, it missed measured formation enthalpies by 0.05 eV per atom and volumes by 1.5% on average. Its competing phases and elements may have used any of our builds. Put on one zero, their energies agreed within 0.13 meV per atom in nine of ten, but about one magnetic run in fifty ended in another state."}, "notes": ["A learned potential took the relaxation's first steps, and DFT finished it. No distortion of lower symmetry was looked for, except any that an order of spins or orbitals brings, so the crystal may be unstable against one.", "The hull is built from a list of measured and predicted phases of these elements, in the same method. Most of those were relaxed by a learned potential and then loosely by DFT, which in a few left the potential's cell as it was.", "In our tests the cohesive energies of 22 transition metals missed by 0.4 eV per atom on average, and a compound carries its elements' errors in proportion.", "The states at the Fermi level are averaged over about 0.1 eV.", "A label such as Sc1 counts that element's sites, in the structure's order.", "The formation energy is relative to hcp Sc (ferromagnetic in r²SCAN, unlike the real metal; the moments lower that metal by about 40 meV per Sc atom), ω-Zr (lower in r²SCAN than its usual form) and hcp Zn.", "Our list of phases has no other structure of this formula, so none was compared."], "caution": "Some of these results are doubtful; see the notes after them.", "structure": {"cell": {"a": 3.32, "c": 13.382}, "sites": [["Sc", "1a", 0, 0, 0], ["Sc", "2g", 0, 0, 0.2504], ["Zr", "1b", 0, 0, 0.5], ["Zn", "2h", 0.5, 0.5, 0.1271], ["Zn", "2h", 0.5, 0.5, 0.3727]], "relaxed_in": "r²SCAN", "before_relaxation": {"source": "a calculated one from the Alexandria database", "space_group": "P4/mmm", "cell": {"a": 3.334, "c": 13.485}, "sites": [["Sc", "1a", 0, 0, 0], ["Sc", "2g", 0, 0, 0.2503], ["Zr", "1b", 0, 0, 0.5], ["Zn", "2h", 0.5, 0.5, 0.1266], ["Zn", "2h", 0.5, 0.5, 0.3727]]}}, "values": {"formation_energy_eV_per_atom": -0.381, "energy_above_hull_meV_per_atom": 5, "cohesive_energy_eV_per_atom": 3.34, "band_gap_eV": 0.0, "states_at_fermi_level_per_eV_per_atom": 0.71, "unenhanced_sommerfeld_coefficient_mJ_per_K2_per_mol_of_atoms": 1.67, "density_g_per_cm3": 5.49, "volume_Å3_per_atom": 18.43, "magnetic_order": "ferromagnetic", "kind_of_order_is_decided_in_this_method": false, "net_moment_μB_per_formula_unit": 0.39, "dimensions_of_bonding": 3, "is_polar": false, "nearest_neighbours_Å": {"Sc–Zn": 2.86, "Zr–Zn": 2.9}, "neighbours": {"Sc1": "8 Zn at 2.90 Å and 6 Sc (4 at 3.32 and 2 at 3.35 Å)", "Sc2": "8 Zn (4 at 2.86 and 4 at 2.87 Å), 5 Sc (4 at 3.32 and 1 at 3.35 Å) and 1 Zr at 3.34 Å", "Zr": "8 Zn at 2.90 Å, 4 Zr at 3.32 Å and 2 Sc at 3.34 Å", "Zn1": "8 Sc (4 at 2.87 and 4 at 2.90 Å) and 6 Zn (1 at 3.29, 4 at 3.32 and 1 at 3.40 Å)", "Zn2": "4 Sc at 2.86 Å, 4 Zr at 2.90 Å and 6 Zn (1 at 3.29, 4 at 3.32 and 1 at 3.41 Å)"}, "lowest_mixture_of_other_formulas": [{"formula": "ScZn", "space_group": "Pm-3m", "share_of_atoms": 0.75, "formation_energy_eV_per_atom": -0.407, "structure_is_from": "the Materials Project"}, {"formula": "ZrZn", "space_group": "Pm-3m", "share_of_atoms": 0.25, "formation_energy_eV_per_atom": -0.322, "structure_is_from": "the Materials Project"}], "energy_above_that_mixture_meV_per_atom": 5}, "notes_on_the_results": {"notes": ["The relaxed crystal is itself among the listed phases, one from Alexandria.", "The magnetic order is undecided, since the lowest states are too close to rank with confidence. DFT often gives a metal weak moments that the real one lacks, so this one's may not be real."]}, "run_times": {"relaxation_and_ground_state": ["The learned potential PET-MAD, first guess at the structure, which DFT may not use (8 atoms): 18 s on 4 vCPUs (AMD EPYC).", "r²SCAN single point, 7 runs: from 9 s (8 atoms, 256 k-points, light settings) to 40 s (8 atoms, 676 k-points, spin-polarised) on 4 vCPUs (AMD EPYC), summing to 3.0 min.", "r²SCAN single point, 3 runs (16 atoms, spin-polarised): from 17 s to 50 s (both of those: 128 k-points, light settings) on 16 vCPUs (AMD EPYC), summing to 1.8 min.", "r²SCAN relaxation (8 atoms, 256 k-points, spin-polarised, 4 steps): 14 s on 16 vCPUs (AMD EPYC).", "r²SCAN single point with band energies (8 atoms, 676 k-points, bands at 169 k-points, spin-polarised): 17 s on 16 vCPUs (AMD EPYC).", "Together these used 51 vCPU-minutes."]}}